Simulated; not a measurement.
{"formula": "RhSeBr", "space_group": "P2_1/m", "property": "effective masses", "method": {"name": "r²SCAN+rVV10 without spin–orbit coupling or phonons, as the bare bands' conductivity masses, averaged over each edge's carriers at 300 K", "program": "The DFT code and BoltzTraP2 26.3.1", "known_error": "We have no test on the edges of a gap that may lie between d levels, whose masses depend strongly on the functional."}, "notes": ["The layers lie in the bc plane.", "A carrier's mass is the harmonic mean over directions.", "The distance to the next band is the least at one k-point, among the states within 0.1 eV of the edge.", "Coordinates of k are in the reciprocal axes of the conventional cell."], "caution": "Some of these results are doubtful; see the notes after them.", "structure": {"cell": {"a": 5.815, "b": 3.564, "c": 6.522, "beta": 92.58}, "sites": [["Rh", "2e", 0.008, 0.25, 0.2393], ["Se", "2e", 0.7823, 0.25, 0.9191], ["Br", "2e", 0.2505, 0.25, 0.5879]], "relaxed_in": "r²SCAN+rVV10", "starting_structure": "a calculated one from the Alexandria database"}, "values": {"electron_mass_mₑ": 0.47, "electron_masses_by_direction_mₑ": {"at 9° from the normal to the ab plane": 0.26, "at 9° from a": 0.72, "along b": 0.87}, "electron_mass_within_layers_mₑ": 0.41, "electron_density_of_states_mass_mₑ": 0.81, "effective_density_of_conduction_states_at_300_K_per_cm3": 1.8e+19, "conduction_bottom_at": "near k = (0.3, 0, −0.46)", "distance_to_the_next_conduction_band_eV": 0.66, "hole_mass_mₑ": 1.3, "hole_masses_by_direction_mₑ": {"at 17° from the normal to the ab plane": 0.74, "along b": 2.1, "at 17° from a": 2.2}, "hole_mass_within_layers_mₑ": 1.1, "hole_density_of_states_mass_mₑ": 2.9, "effective_density_of_valence_states_at_300_K_per_cm3": 1.2e+20, "valence_top_at": "near k = (0.41, 0, 0.34)", "distance_to_the_next_valence_band_eV": 0.47}, "ground_state": {"method": "r²SCAN+rVV10", "program": "dft", "energy_above_hull_meV_per_atom": 0, "magnetic_order": "none"}, "notes_on_the_results": {"notes": ["The gap of these bands, 0.88 eV, is well under HSE06's with spin–orbit coupling, 1.72, but HSE06 can overstate the gaps of such compounds, so either may be the nearer.", "The remaining notes are on the crystal's structure and ground state.", "In our tests on compounds of Rh, Ir, Pd, Pt or Au with oxygen or a halogen, so narrow a gap in r²SCAN+rVV10 was typically 45 to 65% narrower than HSE06's, which may itself be too wide."]}, "run_times": {"this_property": ["r²SCAN+rVV10 single point with band energies, 2 runs (6 atoms, 168 k-points): 13 s (bands at 1 k-point) and 18 s (bands at 117 k-points) on 4 vCPUs (Intel Xeon).", "r²SCAN+rVV10 single point with band energies, 4 runs (6 atoms, 168 k-points): from 6 s (bands at 255 k-points) to 9 s (bands at 320 k-points) on 16 vCPUs (Intel Xeon), summing to 30 s.", "BoltzTraP2, band interpolation and Boltzmann transport (6 atoms, 4 bands, 613 irreducible k-points): 7 s on 4 vCPUs (AMD EPYC).", "Together these used 11 vCPU-minutes."]}}